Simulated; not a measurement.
{"series": "Ti in place of Al at the grain boundaries of NiAl (CsCl type)", "what_changes": "the boundary", "about": "These values are gathered from the members' own records, and the series may have further members that aren't given here. A pair of members is compared in the methods that have both. The methods disagree on it if two put it in opposite orders, each by more than any stated margin, and it's otherwise too close to tell if one is within that margin. Signs are counted likewise. A percentage is null where the mean size is within the margin. Agreement between methods doesn't show that they're right.", "quantities": [{"quantity": "segregation energy, in eV: the guest's lowest form at the boundary less its lowest in the bulk, so negative where it's bound", "methods_and_checks": ["r²SCAN relaxations, from a learned potential's search, with the other methods as single points on those structures, scaled to their own lattices. They're at 0 K, with one guest in a small periodic cell. A guest is kept to its named sort of site, in the bulk too, though it may prefer another. In our tests on 6 cases in conducting compounds, twice the area moved the lowest segregation energy by 0.03 eV on average (3% of the mean size, and at most 0.05 eV), and the change in the work of separation by 0.02 eV on average (2% of the mean size, and at most 0.03 eV). Harder searches on other potentials found a form over 0.05 eV lower, in the bulk or at the boundary, in 1 of 20 random cases, and on the faces in 1 of 20. The wider cells were of NiAl, RuAl and TiN, the searches were in those, ZrN and TaN, and neither had a silicide or an antisite. Too few measurements could be compared to pass or fail our segregation energies in conducting compounds. Against the only one, a loosely measured free energy in NiAl, r²SCAN bound the guest too strongly, by 438% of the measured size."], "members": [{"member": "Σ3 (112)[1-10] symmetric tilt boundary", "r²SCAN": -0.06, "PBEsol": -0.05, "RPBE": -0.05}, {"member": "Σ3 (111)[1-10] symmetric tilt boundary", "r²SCAN": -0.36, "PBEsol": -0.3, "RPBE": -0.29}, {"member": "Σ7 (321)[-111] symmetric tilt boundary", "r²SCAN": -0.35, "PBEsol": -0.28, "RPBE": -0.28}, {"member": "Σ5 (210)[001] symmetric tilt boundary", "r²SCAN": -0.67, "PBEsol": -0.56, "RPBE": -0.56}, {"member": "Σ9 (221)[1-10] symmetric tilt boundary", "r²SCAN": -0.53, "PBEsol": -0.46, "RPBE": -0.45}, {"member": "Σ5 (310)[001] symmetric tilt boundary", "r²SCAN": -0.29, "PBEsol": -0.25, "RPBE": -0.23}], "agreement": {"margin": 0.05, "all methods": {"on_each_member's_sign": {"agree": 5, "disagree": 0, "too_close_to_tell": 1}, "on_each_pair's_order": {"agree": 12, "disagree": 0, "too_close_to_tell": 3}}, "PBEsol against r²SCAN": {"on_each_member's_sign": {"agree": 5, "disagree": 0, "too_close_to_tell": 1}, "on_each_pair's_order": {"agree": 12, "disagree": 0, "too_close_to_tell": 3}, "mean_difference": 0.06, "mean_absolute_difference_as_percent_of_the_mean_size": 15.9, "mean_absolute_difference_in_changes_between_members_as_percent_of_their_mean_size": 15.9}, "RPBE against r²SCAN": {"on_each_member's_sign": {"agree": 5, "disagree": 0, "too_close_to_tell": 1}, "on_each_pair's_order": {"agree": 13, "disagree": 0, "too_close_to_tell": 2}, "mean_difference": 0.0667, "mean_absolute_difference_as_percent_of_the_mean_size": 17.7, "mean_absolute_difference_in_changes_between_members_as_percent_of_their_mean_size": 14.8}}}, {"quantity": "change in the ideal work of separation, in eV for each guest, when the boundary is parted into two free faces, with the guest in its lowest form on or just under either face", "methods_and_checks": ["r²SCAN relaxations, from a learned potential's search, with the other methods as single points on those structures, scaled to their own lattices. They're at 0 K, with one guest in a small periodic cell. A guest is kept to its named sort of site, in the bulk too, though it may prefer another. In our tests on 6 cases in conducting compounds, twice the area moved the lowest segregation energy by 0.03 eV on average (3% of the mean size, and at most 0.05 eV), and the change in the work of separation by 0.02 eV on average (2% of the mean size, and at most 0.03 eV). Harder searches on other potentials found a form over 0.05 eV lower, in the bulk or at the boundary, in 1 of 20 random cases, and on the faces in 1 of 20. The wider cells were of NiAl, RuAl and TiN, the searches were in those, ZrN and TaN, and neither had a silicide or an antisite. Too few measurements could be compared to pass or fail our changes to cohesion in conducting compounds. r²SCAN had the right sign for 0 of 2 guests that mechanical tests find to strengthen NiAl's boundaries, or for 2 of 2 with the guest left where the cut finds it. No other compound was checked."], "members": [{"member": "Σ3 (112)[1-10] symmetric tilt boundary", "r²SCAN": -0.09, "PBEsol": -0.05, "RPBE": -0.04}, {"member": "Σ3 (111)[1-10] symmetric tilt boundary", "note": "So its faces are metastable, and the value of a guest that disturbs them is unsure by up to about 0.7 eV.", "r²SCAN": -0.04, "PBEsol": -0.05, "RPBE": -0.06}, {"member": "Σ7 (321)[-111] symmetric tilt boundary", "r²SCAN": 0.12, "PBEsol": 0.06, "RPBE": 0.07}, {"member": "Σ5 (210)[001] symmetric tilt boundary", "note": "In r²SCAN, on the faces, the cell without the guest is magnetic, which may be an artefact.", "r²SCAN": 0.55, "PBEsol": 0.43, "RPBE": 0.44}, {"member": "Σ9 (221)[1-10] symmetric tilt boundary", "r²SCAN": 0.2, "PBEsol": 0.2, "RPBE": 0.19}, {"member": "Σ5 (310)[001] symmetric tilt boundary", "note": "In r²SCAN, on the faces, the cell without the guest is magnetic, which may be an artefact.", "r²SCAN": 0.1, "PBEsol": 0.08, "RPBE": 0.08}], "agreement": {"margin": 0.05, "all methods": {"on_each_member's_sign": {"agree": 4, "disagree": 0, "too_close_to_tell": 2}, "on_each_pair's_order": {"agree": 13, "disagree": 0, "too_close_to_tell": 2}}, "PBEsol against r²SCAN": {"on_each_member's_sign": {"agree": 4, "disagree": 0, "too_close_to_tell": 2}, "on_each_pair's_order": {"agree": 13, "disagree": 0, "too_close_to_tell": 2}, "mean_difference": -0.0283, "mean_absolute_difference_as_percent_of_the_mean_size": 22.7, "mean_absolute_difference_in_changes_between_members_as_percent_of_their_mean_size": 25.1}, "RPBE against r²SCAN": {"on_each_member's_sign": {"agree": 4, "disagree": 0, "too_close_to_tell": 2}, "on_each_pair's_order": {"agree": 13, "disagree": 0, "too_close_to_tell": 2}, "mean_difference": -0.0267, "mean_absolute_difference_as_percent_of_the_mean_size": 23.6, "mean_absolute_difference_in_changes_between_members_as_percent_of_their_mean_size": 23.4}}}]}